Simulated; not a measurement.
{"formula": "KTl3Cl4", "space_group": "Cmmm", "property": "refractive index and optical absorption", "method": {"name": "r²SCAN+rVV10 by independent particles, moved to HSE06's gap, without excitons, local fields, phonons or spin–orbit coupling", "program": "dft", "known_error": "In our tests on 54 crystals with direct gaps over 1.2 eV, it missed the refractive index measured below the gap by 3% on average, while Abbe numbers were about a quarter too high, and absorption near the edge was often only half the measured."}, "notes": ["If p, d or f levels of Tl form a band edge, spin–orbit coupling mixes them, which can shrink the spread between polarisations.", "The onsets share the error of HSE06's gap. In our tests on ten halides of Tl or Pb, HSE06 without spin–orbit coupling missed the measured gap by 0.3 eV on average, either way.", "In our tests on five halides of Tl or Pb, HSE06's gap with the coupling was 0.4 to 1.0 eV narrower than the measured one.", "Coordinates of k are in the reciprocal axes of the conventional cell.", "The remaining notes are on the crystal's structure and ground state.", "Without spin–orbit coupling, the gap in r²SCAN+rVV10 of a halide of Tl or Pb is typically about 10% too narrow.", "With spin–orbit coupling a gap in r²SCAN+rVV10 is usually too narrow, so it needn't be nearer the real one than the gap without."], "caution": "Some of these results are doubtful; see the notes after them.", "structure": {"cell": {"a": 8.995, "b": 12.664, "c": 4.46}, "sites": [["K", "2a", 0, 0, 0], ["Tl", "2b", 0.5, 0, 0], ["Tl", "4f", 0.25, 0.25, 0.5], ["Cl", "4h", 0.2428, 0, 0.5], ["Cl", "4i", 0, 0.2459, 0]], "relaxed_in": "r²SCAN+rVV10", "starting_structure": "a calculated one from the Alexandria database"}, "values": {"refractive_index_at_long_wavelengths": 1.96, "electronic_permittivity": 3.85, "refractive_index_at_589_nm": 2.04, "refractive_index_at_589_nm_by_polarisation": {"along a": 2.04, "along b": 2.04, "along c": 2.03}, "birefringence_at_long_wavelengths": 0.005, "birefringence_at_589_nm": 0.005, "abbe_number": 17, "onset_of_direct_absorption_at_1_per_μm_eV": 3.28, "onset_above_band_gap_eV": 0.08, "onset_of_direct_absorption_at_10_per_μm_eV": 4.3, "direct_absorption_at_589_nm_per_μm": 0, "efficiency_of_an_ideal_solar_cell_0.5_μm_thick_by_direct_absorption_percent": 2.2}, "ground_state": {"method": "r²SCAN+rVV10", "program": "dft", "energy_above_hull_meV_per_atom": 29, "magnetic_order": "none"}, "notes_on_the_results": {"notes": ["Every transition is moved up by 0.50 eV, which makes the least direct gap 3.22 eV, as in HSE06. That is also its band gap, to within 0.02 eV.", "The transition across r²SCAN+rVV10's least direct gap, at the zone-boundary point k = (0, 1, 0.5), is allowed: its Kane energy 2|p|²/m is 1.55 eV, as a mean over polarisations (0.00 along a, 0.00 along b and 4.7 along c).", "Some polarisation reaches 1 per μm at 3.25 eV, and at 3.53 eV all of them do, a spread of 0.28 eV. By axis, it is first reached at 3.25 eV along a, 3.53 eV along b and 3.25 eV along c.", "Up to 10 eV, the mean ε₂, smoothed by 0.1 eV, has a peak of 7.4 at 6.3 eV.", "Spin–orbit coupling, which is left out, narrows the least direct gap by 0.29 eV, and may move the onsets by as much."]}, "run_times": {"this_property": ["HSE06 single point with band energies (8 atoms, 45 k-points, bands at 1 k-point): 20 s on 16 vCPUs (Intel Xeon).", "r²SCAN+rVV10 single point with independent-particle optics (8 atoms, 80 k-points, 20-point k-mesh for the optics, 83 bands, k·p interpolation between the k-points): 55 s on 4 vCPUs (Intel Xeon).", "r²SCAN+rVV10 single point with independent-particle optics (8 atoms, 80 k-points, 1 k-point for the optics, 19 empty bands): 30 s on 4 vCPUs (Intel Xeon).", "Together these used 11 vCPU-minutes."]}}